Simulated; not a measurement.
{"formula": "Y2Au6In", "space_group": "C2/m", "property": "Mössbauer parameters", "of": {"nucleus": "197Au"}, "method": {"name": "r²SCAN", "program": "dft", "known_error": "Those of linear gold(I) were 11 to 38% too small, and those of square-planar gold(III) up to 1.9 mm/s off, most of all where the measured one is near zero."}, "notes": ["Spin–orbit coupling is left out, which can move the gradients at and beside Au and In. In our tests it moved some heavy elements' by next to nothing, and Bi's in Bi₂Se₃ by over half.", "The line was fitted to shifts from −1.47 to +2.45 mm/s, so one outside that range may be further off."], "structure": {"cell": {"a": 5.22, "b": 15.708, "c": 5.142, "beta": 119.62}, "sites": [["Y", "4g", 0, 0.1602, 0], ["Au", "4i", 0.3531, 0, 0.1809], ["Au", "8j", 0.1626, 0.33, 0.3264], ["In", "2c", 0, 0, 0.5]], "relaxed_in": "r²SCAN", "starting_structure": "a calculated one from the Alexandria database"}, "values": {"sites": {"Au1": {"isomer_shift_mm_per_s": null, "quadrupole_splitting_mm_per_s": 1.25, "Vzz_1e21_V_per_m2": 11.5, "asymmetry": 0.41, "Vzz_axis": "along b"}, "Au2": {"isomer_shift_mm_per_s": null, "quadrupole_splitting_mm_per_s": -1.06, "Vzz_1e21_V_per_m2": -9.45, "asymmetry": 0.59, "Vzz_axis": "at 17° to its shortest bond (to Au)"}}}, "ground_state": {"method": "r²SCAN", "program": "dft", "energy_above_hull_meV_per_atom": 61, "magnetic_order": "none"}, "notes_on_the_results": {"notes": ["The parameters are for atoms at rest. Velocities are for the γ ray of 77.3 keV. The splitting has the sign of eQVzz, for the ground level's tabulated quadrupole moment Q of +547 mb (Stone, IAEA, INDC(NDS)-0833, 2021). A site's number counts its element's sites in the structure's order.", "At Au1 the isomer shift comes out as +2.84 mm/s.", "At Au2 the isomer shift comes out as +4.26 mm/s.", "By Löwdin's projections in the DFT code, Au1's d orbitals hold 9.69 electrons, and dxy + dx²−y² − (dxz + dyz)/2 − dz² is 0.00, with z along the axis of Vzz; Au2's d orbitals hold 9.66 electrons, and dxy + dx²−y² − (dxz + dyz)/2 − dz² is +0.01, with z along the axis of Vzz. These counts move charge from anions to cations, so they compare only between sites with like neighbours, and to about 0.03 electron. A positive imbalance makes Vzz more positive, but uneven p orbitals, which aren't counted, often outweigh it.", "The isomer shift is against a source in Pt, from the density at the nucleus by a straight line that is fitted to the measured shifts of 12 sites. It misses those by nearly a fifth of their range, so the shift isn't given as a value."]}, "run_times": {"this_property": ["r²SCAN single point with electric field gradients (9 atoms, 2,187 k-points): 78 s on 16 vCPUs (Intel Xeon).", "r²SCAN single point with electric field gradients on a coarser k-mesh as a check (9 atoms, 1,029 k-points): 1.7 min on 4 vCPUs (Intel Xeon).", "r²SCAN single point (9 atoms, 480 k-points): 17 s on 16 vCPUs (AMD EPYC).", "Together these used 32 vCPU-minutes."]}}